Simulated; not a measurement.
{"molecule": "Ir(CO)3", "what": "How tricarbonyliridium ionises, takes up an electron and breaks into ions, in the gas", "formula": "C3IrO3", "ligands": {"CO": "carbonyl"}, "about": "Each species is calculated as one molecule in vacuum, in its lowest form found. Molecules are chosen to fill series, and some have never been made.", "series": ["The ions of M(CO)3, in the gas", "The ions of Ir(CO)ₙ, in the gas", "Ions by the loss of CO from M(CO)3, in the gas", "Ions by the loss of CO from Ir(CO)ₙ, in the gas"], "method": {"program": "PySCF 2.15.1, with density fitting. Our own code converges most of its orbitals, by direct minimisation, moves the atoms, and does some of its sums in a faster order.", "structures": "Relaxed in ωB97X-D3(BJ) and def2-TZVP (def2-SVP on C and H past 12 atoms), with core potentials beyond Kr, and with diffuse s and p functions for an anion. Differences of its forces gave the harmonic vibrations. Hirshfeld's charges and spins rest on spherical, spin-restricted Hartree–Fock atoms in their ground configurations, with fractional fillings.", "search": "A neutral's shapes, conformers and spins were searched with the learned potential OrbMol-v2, and then with DFT. Each ion was relaxed in its likely spins, first in def2-SVP, from the neutral's structure, from forms that the potential proposed and, with up to 8 atoms, from stretched and bent ones. It's the lowest form that any start reached, even if its bonds changed. Other isomers weren't searched for, and may lie lower.", "energies": "Differences of single points on those structures, with all electrons and scalar relativity (X2C), in x2c-TZVPPall with diffuse s, p and d functions (on H, x2c-TZVPall with a diffuse s). Each electronic state is the lowest found in ωB97X-D3(BJ), and the other methods start from it. Open shells are unrestricted, and so is a singlet where that was found to lower it. The main method is ωB97M-V, whose VV10 term is added after convergence, and B2GP-PLYP is a double hybrid. Each species has the spin that is lowest in ωB97M-V, unless all three other functionals put another lower. PBE0, and r²SCAN more so, tend to spread a hole or an extra electron too widely, which makes such ions too stable. An anion counts only if it holds its electron, in ωB97M-V and at its own structure, since the energy of one that doesn't depends on the basis.", "CCSD(T)": "On BHandHLYP's determinant of the same state, in x2c-QZVPPall with diffuse s to f functions (on H, x2c-TZVPPall with diffuse s and p). The empty orbitals are cut to the natural ones with fillings over about 10⁻⁴, and MP2 adds the rest. The valence is correlated, with the outer core of groups 1 to 12 and the filled d shell of groups 13 and 14. It isn't extrapolated to a complete basis.", "shared_terms": "Every method's value includes the same spin–orbit shift, from two-component X2C with Boettger's screening, in a split-valence basis, with 30% exact and 70% non-collinear Slater exchange, whose spin part is scaled where a transition metal's spin would otherwise change. In tests that scaling itself lowered a state by up to 0.14 eV (2% of an ionisation energy), and which states had it isn't recorded. The shift can also miss much of a degenerate level's lowering, which matters most in small radicals of heavy metals. Adiabatic values and thresholds are for 0 K, with the same unscaled zero-point energies. Vertical ones have none. An affinity is positive where the anion lies below the neutral.", "neutrals_whose_search_was_refined_in_PBE0-D3(BJ)_in_dft": ["Ir(CO)3", "Ir(CO)2", "CO"]}, "checks_against_measurements": ["On 24 measured vertical ionisation energies of transition metals' compounds (d⁰ and d¹⁰ halides and oxides, metallocenes and two carbonyls), ωB97M-V is off by a mean of 0.22 eV (2.3%), which passes the limit of 5% that was set beforehand, as do its trends. It had no case like this one, so this counts as unchecked.", "On 23 measured adiabatic ionisation energies of transition metals' compounds (small oxides, carbonyls, Cp compounds and three monofluorides), ωB97M-V is off by a mean of 0.22 eV (2.9%), which passes the limit of 5% that was set beforehand, as do its trends. It had no case like this one, so this counts as unchecked.", "On 36 measured adiabatic electron affinities of transition metals' compounds (mostly oxides and carbonyls, with only two halides), ωB97M-V is off by a mean of 0.20 eV (9.8%), which passes the limit of 12% that was set beforehand, as do its trends. It had no case like this one, so this counts as unchecked.", "On 14 measured vertical detachment energies (two thirds of them of metal halides' closed-shell anions), ωB97M-V is off by a mean of 0.13 eV (2.7%), but that is too few to judge. It gave no value for 1 more. Its mean signed error is -2.0%, and its largest is 0.22 eV. Its differences between related molecules are 17% off, and 5 of the 5 that are clearly not zero have the right sign. The other methods' mean errors are PBE0-D3(BJ) 11.1% on 14, r²SCAN-D4 15.0% on 14, B2GP-PLYP-D3(BJ) 5.4% on 14, CCSD(T) 1.2% on 14.", "On 16 measured thresholds of dissociative ionisation (of halomethanes, three hydrides and three carbonyls), ωB97M-V is off by a mean of 0.25 eV (2.1%), which passes the limit of 3% that was set beforehand, as do its trends. It had no case like this one, so this counts as unchecked.", "Vertical affinities and the other thresholds have no check of their own."], "check_of_the_search": "120 of these molecules, of up to 25 atoms, were drawn at random and calculated again from other starts, with twice the search. Of 63 main-group ones, 59 kept their ionisation energies and adiabatic affinity within 0.05 eV (about 0.5% of an ionisation energy), and in 1 a value changed by over 0.2 eV or only one search found the ion. Of 57 with a transition metal, 54 kept their ionisation energies and adiabatic affinity within 0.05 eV (about 0.5% of an ionisation energy), and in none a value changed by over 0.2 eV or only one search found the ion.", "check_in_a_second_code": "Psi4 1.11 repeated ωB97M-V's single points for 56 small molecules drawn at random, from its own first guess and with no search for the electronic state. Of 99 adiabatic ionisation energies and affinities, 88 agree within 0.02 eV (about 0.2% of an ionisation energy, or 1% of an affinity), and 9 differ by over 0.1 eV. In 8 of those Psi4's total energies are the higher, as they would be if it stopped in a higher state. The median difference is 0.3 meV. ", "doubts": ["Some of these results are doubtful; see the notes after them."], "ionisation": {"vertical_ionisation_energy": {"eV": {"ωB97M-V": 7.88, "PBE0-D3(BJ)": 8.08, "r²SCAN-D4": 8.19, "B2GP-PLYP-D3(BJ)": 8.05, "CCSD(T)": 7.89}, "agreement": "They agree on its sign, and span 0.31 eV (4% of ωB97M-V's).", "of_which_eV": {"spin–orbit": 0.0}}, "adiabatic_ionisation_energy": {"eV": {"ωB97M-V": 7.53, "PBE0-D3(BJ)": 7.77, "r²SCAN-D4": 7.95, "B2GP-PLYP-D3(BJ)": 7.75, "CCSD(T)": 7.6}, "agreement": "They agree on its sign, and span 0.42 eV (6% of ωB97M-V's).", "of_which_eV": {"zero-point": 0.04, "spin–orbit": 0.01}}, "the_ion's_relaxation_from_the_neutral's_structure_in_ωB97M-V_eV": -0.39, "the_orbital_that_is_emptied_in_ωB97M-V": {"percent_on": {"Ir 5d": 31, "C 2p": 27, "C 2s": 13, "O 2p": 12, "Ir 6s": 9, "beyond the free atoms' filled and partly filled shells": 9}, "rms_radius_Å": 1.8, "without_that_electron_it_is_a": "singlet"}}, "attachment": {"vertical_electron_affinity": {"eV": {"ωB97M-V": 1.81, "PBE0-D3(BJ)": 1.9, "r²SCAN-D4": 1.96, "B2GP-PLYP-D3(BJ)": 2.11, "CCSD(T)": 1.95}, "agreement": "They agree on its sign, and span 0.30 eV (17% of ωB97M-V's).", "of_which_eV": {"spin–orbit": 0.04}}, "adiabatic_electron_affinity": {"eV": {"ωB97M-V": 2.43, "PBE0-D3(BJ)": 2.59, "r²SCAN-D4": 2.71, "B2GP-PLYP-D3(BJ)": 2.78, "CCSD(T)": 2.61}, "agreement": "They agree on its sign, and span 0.35 eV (14% of ωB97M-V's).", "of_which_eV": {"zero-point": 0.03, "spin–orbit": 0.0}}, "anion's_vertical_detachment_energy": {"eV": {"ωB97M-V": 3.16, "PBE0-D3(BJ)": 3.34, "r²SCAN-D4": 3.45, "B2GP-PLYP-D3(BJ)": 3.65, "CCSD(T)": 3.49}, "agreement": "They agree on its sign, and span 0.49 eV (16% of ωB97M-V's).", "of_which_eV": {"spin–orbit": -0.12}}, "the_ion's_relaxation_from_the_neutral's_structure_in_ωB97M-V_eV": -0.64, "the_extra_electron's_orbital_in_the_relaxed_anion_in_ωB97M-V": {"percent_on": {"Ir 5d": 78, "Ir 6s": 21}, "rms_radius_Å": 1.3, "without_that_electron_it_is_a": "doublet"}}, "breaking": {"a_threshold_is": "The least energy that an electron has to bring, for two parts at rest in their lowest forms. An ion can appear later than that, since no barrier or rate of breaking is calculated, and attachment happens only at the molecule's resonances, which aren't calculated either. A negative threshold means that the step gives out energy. To break a bond into neutrals or an ion pair, an electron usually has to excite the molecule first, which can take several eV more than the energy given. Only the breaks that are listed were calculated, and another, such as one within a ligand or the loss of H2 or HX, may need less.", "breaks": [{"parts": [{"species": "Ir(CO)2", "name": "dicarbonyliridium", "spins": {"Ir(CO)2": "doublet", "Ir(CO)2⁺": "singlet", "Ir(CO)2⁻": "singlet"}, "in_ωB97M-V_eV": {"adiabatic ionisation energy": 8.48, "adiabatic electron affinity": 1.62}}, {"species": "CO", "name": "carbon monoxide", "spins": {"CO": "singlet", "CO⁺": "doublet"}, "in_ωB97M-V_eV": {"adiabatic ionisation energy": 14.21}, "notes": ["No form of CO⁻ was found that holds its electron and lies less than 1 eV above CO, in ωB97X-D3(BJ) and without zero-point energy."]}], "thresholds": [{"bond dissociation energy at 0 K": "Ir(CO)3 → Ir(CO)2 + CO", "eV": {"ωB97M-V": 1.2, "PBE0-D3(BJ)": 1.63, "r²SCAN-D4": 1.82, "B2GP-PLYP-D3(BJ)": 1.52, "CCSD(T)": 1.32}, "agreement": "They agree on its sign, and span 0.62 eV (52% of ωB97M-V's).", "of_which_eV": {"zero-point": -0.08, "spin–orbit": -0.27}}, {"dissociative ionisation": "e⁻ + Ir(CO)3 → Ir(CO)2⁺ + CO + 2 e⁻", "eV": {"ωB97M-V": 9.68, "PBE0-D3(BJ)": 10.08, "r²SCAN-D4": 10.33, "B2GP-PLYP-D3(BJ)": 10.04, "CCSD(T)": 9.76}, "agreement": "They agree on its sign, and span 0.65 eV (7% of ωB97M-V's).", "of_which_eV": {"zero-point": -0.05, "spin–orbit": 0.0}, "dissociation_energy_of_Ir(CO)3⁺_into_these_in_ωB97M-V_eV": 2.15}, {"dissociative ionisation": "e⁻ + Ir(CO)3 → Ir(CO)2 + CO⁺ + 2 e⁻", "eV": {"ωB97M-V": 15.41, "PBE0-D3(BJ)": 15.61, "r²SCAN-D4": 15.65, "B2GP-PLYP-D3(BJ)": 15.54, "CCSD(T)": 15.32}, "agreement": "They agree on its sign, and span 0.33 eV (2% of ωB97M-V's).", "of_which_eV": {"zero-point": -0.08, "spin–orbit": -0.27}, "dissociation_energy_of_Ir(CO)3⁺_into_these_in_ωB97M-V_eV": 7.88}, {"dissociative attachment": "e⁻ + Ir(CO)3 → Ir(CO)2⁻ + CO", "eV": {"ωB97M-V": -0.42, "PBE0-D3(BJ)": -0.41, "r²SCAN-D4": -0.44, "B2GP-PLYP-D3(BJ)": -0.85, "CCSD(T)": -0.83}, "agreement": "They agree on its sign, and span 0.44 eV (105% of ωB97M-V's).", "of_which_eV": {"zero-point": -0.09, "spin–orbit": 0.02}, "dissociation_energy_of_Ir(CO)3⁻_into_these_in_ωB97M-V_eV": 2.01}, {"ion pair": "e⁻ + Ir(CO)3 → Ir(CO)2⁻ + CO⁺ + e⁻", "eV": {"ωB97M-V": 13.79, "PBE0-D3(BJ)": 13.57, "r²SCAN-D4": 13.39, "B2GP-PLYP-D3(BJ)": 13.17, "CCSD(T)": 13.17}, "agreement": "They agree on its sign, and span 0.62 eV (4% of ωB97M-V's).", "of_which_eV": {"zero-point": -0.08, "spin–orbit": 0.02}}]}], "notes": ["In ωB97M-V the lowest dissociative ionisation here is e⁻ + Ir(CO)3 → Ir(CO)2⁺ + CO + 2 e⁻, at 9.68 eV. It's the lowest in the other methods too."]}, "structures": [{"species": "Ir(CO)3", "spin": "doublet", "⟨S²⟩_in_ωB97M-V": 0.76, "in_ωB97X-D3(BJ)": {"parts": [{"part": "Ir", "count": 1, "Hirshfeld_charge_e": -0.03, "Hirshfeld_spin": 0.59}, {"part": "CO", "count": 2, "distances_Å": {"Ir–C": 1.936}, "Hirshfeld_charge_e": 0.02, "Hirshfeld_spin": 0.18}, {"part": "CO", "count": 1, "distances_Å": {"Ir–C": 1.863}, "Hirshfeld_charge_e": 0.0, "Hirshfeld_spin": 0.05}], "angles_degrees": {"C–Ir–C": [98, 164]}, "zero_point_energy_eV": 0.657, "harmonic_wavenumbers_cm⁻¹": "40 79 85 342 352 370 405 476 480 488 500 540 2115 2125 2199", "atoms_Å": "Ir 0.000 0.000 0.000; C -0.224 -1.876 0.424; O -0.419 -2.966 0.683; C -1.770 0.527 0.240; O -2.855 0.849 0.387; C 0.725 1.725 -0.500; O 1.091 2.762 -0.787"}}, {"species": "Ir(CO)3⁺", "spin": "singlet", "spins_relaxed": ["singlet", "triplet"], "starts_relaxed": {"by the learned potential": 18, "by DFT": 7}, "in_ωB97X-D3(BJ)": {"parts": [{"part": "Ir", "count": 1, "Hirshfeld_charge_e": 0.32}, {"part": "CO", "count": 2, "distances_Å": {"Ir–C": 1.981}, "Hirshfeld_charge_e": 0.24}, {"part": "CO", "count": 1, "distances_Å": {"Ir–C": 1.832}, "Hirshfeld_charge_e": 0.2}], "angles_degrees": {"C–Ir–C": [90, 180]}, "zero_point_energy_eV": 0.695, "harmonic_wavenumbers_cm⁻¹": "60 91 105 331 353 363 436 440 503 527 572 585 2238 2268 2334", "atoms_Å": "Ir 0.000 0.000 0.000; C -0.470 -1.853 0.519; O -0.749 -2.897 0.812; C -1.764 0.479 0.123; O -2.850 0.774 0.198; C 0.464 1.855 -0.518; O 0.713 2.907 -0.809"}}, {"species": "Ir(CO)3⁻", "spin": "singlet", "spins_relaxed": ["singlet", "triplet"], "starts_relaxed": {"by the learned potential": 18, "by DFT": 7}, "in_ωB97X-D3(BJ)": {"parts": [{"part": "Ir", "count": 1, "Hirshfeld_charge_e": -0.25}, {"part": "CO", "count": 3, "distances_Å": {"Ir–C": 1.888}, "Hirshfeld_charge_e": -0.25}], "angles_degrees": {"C–Ir–C": [120]}, "zero_point_energy_eV": 0.631, "harmonic_wavenumbers_cm⁻¹": "30 59 59 320 321 375 480 480 500 519 539 539 1951 1951 2056", "atoms_Å": "Ir 0.000 0.000 0.000; C 0.436 -1.807 0.332; O 0.702 -2.918 0.535; C -1.789 0.581 0.156; O -2.890 0.938 0.250; C 1.349 1.224 -0.496; O 2.177 1.978 -0.803"}}], "notes_on_the_results": {"doubts": ["ωB97M-V is 0.62 eV from CCSD(T) for e⁻ + Ir(CO)3 → Ir(CO)2⁻ + CO⁺ + e⁻ (and over 0.35 eV for 1 more threshold), so the main value is unsure.", "The triplet of Ir(CO)2⁺ lies too close to its singlet to be sure of its spin."]}, "run_times": ["ωB97X-D3(BJ) relaxations of a neutral species, with its vibrations, and its single points in four functionals and with spin–orbit coupling, and its ions at that structure, its Hartree–Fock orbitals and its dipole in small fields, in PySCF (7 atoms): 1,010 s on 8 vCPUs (AMD EPYC).", "CCSD(T) in a quadruple-zeta basis, in PySCF, 6 runs (7 atoms): 336 to 1,650 s each on 32 vCPUs (AMD EPYC, Intel Xeon).", "search over the ions' shapes, conformers and spins, with the learned potential OrbMol-v2, 2 runs (5 to 7 atoms): 35 to 40 s each on 4 vCPUs (AMD EPYC).", "ωB97X-D3(BJ) relaxations of a cation, with its vibrations, and its single points in four functionals and with spin–orbit coupling, in PySCF (7 atoms): 483 s on 8 vCPUs (AMD EPYC).", "ωB97X-D3(BJ) relaxations of an anion, with its vibrations, and its single points in four functionals and with spin–orbit coupling, in PySCF (7 atoms): 728 s on 8 vCPUs (Intel Xeon).", "ωB97X-D3(BJ) relaxations of a neutral species, with its vibrations, and its single points in four functionals and with spin–orbit coupling, and its ions at that structure, its Hartree–Fock orbitals and its dipole in small fields, in PySCF, 2 runs (2 to 5 atoms): 21 to 746 s each on 4 vCPUs (AMD EPYC).", "CCSD(T) in a quadruple-zeta basis, in PySCF, 6 runs (5 atoms): 144 to 859 s each on 16 vCPUs (AMD EPYC).", "ωB97X-D3(BJ) relaxations of a cation, with its vibrations, and its single points in four functionals and with spin–orbit coupling, in PySCF, 2 runs (2 to 5 atoms): 26 to 709 s each on 4 vCPUs (AMD EPYC).", "ωB97X-D3(BJ) relaxations of an anion, with its vibrations, and its single points in four functionals and with spin–orbit coupling, in PySCF (5 atoms): 596 s on 4 vCPUs (AMD EPYC).", "CCSD(T) in a quadruple-zeta basis, in PySCF, 2 runs (2 atoms): 7 to 11 s each on 4 vCPUs (AMD EPYC).", "ωB97X-D3(BJ) relaxations of an anion, in PySCF (2 atoms): 14 s on 4 vCPUs (AMD EPYC)."]}